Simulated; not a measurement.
{"formula": "Cu2GaBSe4", "space_group": "I-4", "property": "large polarons", "method": {"name": "r²SCAN, by Fröhlich's model and Feynman's solution of it, from the band masses, the Born charges and the vibrations at Γ", "program": "dft", "known_error": "In our tests on six simple semiconductors and halides, the electrons' coupling lay within 20% of the value that follows from measurements in five (listed by Devreese, arXiv:cond-mat/0004497) and was half of it in CuCl (whose measured phonon we took from memory), and holes, edges of d or f bands and compounds of Pb, Bi or Po weren't tested."}, "notes": ["Spin–orbit coupling is left out. Where an edge is made of the levels of Se, other than s levels, it can change that carrier's mass severalfold, and the other values change with the mass.", "Masses are in electron masses, at the polar phonons' energy from each band edge, and α is the Fröhlich coupling. The model leaves out short-range forces, which can trap a carrier whatever its α.", "The remaining notes are on the crystal's structure and ground state.", "r²SCAN puts Cu's and Ag's filled d levels too high, so such a compound's gap is typically 0.6 to 1.1 eV too narrow, and can close."], "caution": "Some of these results are doubtful; see the notes after them.", "values": {"electron_frohlich_coupling": 0.152, "electron_polaron_binding_meV": 4.9, "electron_polaron_mass_m_e": 0.14, "hole_frohlich_coupling": 0.364, "hole_polaron_binding_meV": 12, "hole_polaron_mass_m_e": 0.76, "mean_longitudinal_polar_phonon_meV": 33}, "structure": {"cell": {"a": 5.434, "c": 10.452}, "sites": [["Cu", "2a", 0, 0, 0], ["Cu", "2c", 0, 0.5, 0.25], ["Ga", "2b", 0, 0, 0.5], ["B", "2d", 0, 0.5, 0.75], ["Se", "8g", 0.2204, 0.2728, 0.8635]], "relaxed_in": "r²SCAN", "starting_structure": "a calculated one, made by putting other elements into a structure from the Materials Project or the Crystallography Open Database and relaxing it with the learned potential PET-OMat"}, "ground_state": {"method": "r²SCAN", "program": "dft", "energy_above_hull_meV_per_atom": 36, "magnetic_order": "none"}, "notes_on_the_results": {"notes": ["ε∞ is 9.01 and ε₀ is 10.9, and 1/ε∞ − 1/ε₀, as a mean over directions, is 0.0195. The longitudinal polar modes that screen most lie between 21 and 67 meV. One mean stands for them only roughly.", "Electrons, at Γ: the conductivity mass is 0.14, and α uses ⟨√m⟩² = 0.14. Summed over the polar modes, α is 0.15, and with a mean phonon of 33 meV the length √(ħ/2mω) is 29.2 Å. The polaron is bound by 4.9 meV, and its mass is 0.14.", "Holes, at Γ: the conductivity mass is 0.71, and α uses ⟨√m⟩² = 0.80. Summed over the polar modes, α is 0.36, and with a mean phonon of 32 meV the length √(ħ/2mω) is 12.1 Å. The polaron is bound by 11.9 meV, and its mass is 0.76. With the band's anisotropy, the coupling adds to the polaron's mass, to first order, as α = 0.43 would in a round band. By direction and band, the masses run from about 0.18 to 1.6 or more, so one mass stands for them only roughly.", "Each band within 0.12 eV of an edge is calculated out to 0.4 Å⁻¹ from it, and interpolated smoothly between the calculated directions. The conductivity mass is from the carriers' mean squared speed in those bands, by Boltzmann's weights. Their kT is set to two fifths of the phonons' energy, so that a parabolic band's current would be carried at that energy.", "For the coupling and the range of masses, a band is taken as a parabola in each direction, which understates α and the polaron's mass where it flattens further out. Where it doesn't reach the phonons' energy, the parabola is fitted where it comes nearest to that, and is rough. In the coupling, a split-off band counts by its Boltzmann factor at 300 K, or is left out if it's over 0.04 eV away and flat in some direction. A polaron's mass is the conductivity mass times the factor that Feynman's whole solution gives for the ellipsoid that best fits its band.", "With so narrow a calculated gap, ε∞ and a light band's mass can be far off, and the polarons' values with them."]}, "run_times": {"this_property": ["r²SCAN DFPT Γ-point phonons, permittivity and Born charges with their ground state (8 atoms, 128 k-points, 432-point k-mesh for the density and further k-points of its own for the field's response): 71 s on 16 vCPUs (AMD EPYC).", "r²SCAN single point with band energies, 2 runs (8 atoms, 75 k-points): 19 s (bands at 49 k-points) and 36 s (bands at 169 k-points) on 4 vCPUs.", "Together these used 23 vCPU-minutes."]}}